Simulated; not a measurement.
{"formula": "BaNiIrCu", "space_group": "R3m", "property": "relaxed structure and formation energy", "method": {"name": "r²SCAN", "program": "dft", "known_error": "On alloys and other crystals with few anions or none in our tests, it missed measured formation enthalpies by 0.05 eV per atom and volumes by 1.5% on average. Its competing phases and elements may have used any of our builds. Put on one zero, their energies agreed within 0.13 meV per atom in nine of ten, but about one magnetic run in fifty ended in another state."}, "notes": ["A learned potential took the relaxation's first steps, and DFT finished it. No distortion of lower symmetry was looked for, except any that an order of spins or orbitals brings, so the crystal may be unstable against one.", "The values with spin–orbit coupling rest on a further run, with no atom moved. All the others leave it out.", "The hull is built from a list of measured and predicted phases of these elements, in the same method. Most of those were relaxed by a learned potential and then loosely by DFT, which in a few left the potential's cell as it was.", "In our tests the cohesive energies of 22 transition metals missed by 0.4 eV per atom on average, and a compound carries its elements' errors in proportion.", "The states at the Fermi level are averaged over about 0.1 eV.", "The formation energy is relative to bcc Ba, ferromagnetic fcc Ni, fcc Ir and fcc Cu.", "Our list of phases has no other structure of this formula, so none was compared."], "structure": {"cell": {"a": 4.236, "c": 16.201}, "sites": [["Ba", "3a", 0, 0, 0], ["Ni", "3a", 0, 0, 0.1821], ["Ir", "3a", 0, 0, 0.5052], ["Cu", "3a", 0, 0, 0.8151]], "relaxed_in": "r²SCAN", "before_relaxation": {"source": "a calculated one from the Alexandria database", "space_group": "R3m", "cell": {"a": 4.277, "c": 16.37}, "sites": [["Ba", "3a", 0, 0, 0], ["Ni", "3a", 0, 0, 0.1845], ["Ir", "3a", 0, 0, 0.5068], ["Cu", "3a", 0, 0, 0.8138]]}}, "values": {"formation_energy_eV_per_atom": -0.123, "energy_above_hull_meV_per_atom": 38, "cohesive_energy_eV_per_atom": 4.55, "band_gap_eV": 0.0, "states_at_fermi_level_per_eV_per_atom": 0.42, "unenhanced_sommerfeld_coefficient_mJ_per_K2_per_mol_of_atoms": 1.0, "density_g_per_cm3": 8.94, "volume_Å3_per_atom": 20.98, "magnetic_order": "none", "formation_energy_with_spin_orbit_eV_per_atom": -0.123, "band_gap_with_spin_orbit_eV": 0.0, "states_at_fermi_level_with_spin_orbit_per_eV_per_atom": 0.42, "dimensions_of_bonding": 3, "is_polar": true, "nearest_neighbours_Å": {"Ni–Ir": 2.45, "Ir–Cu": 2.47, "Ba–Ni": 2.95}, "neighbours": {"Ba": "4 Ni (1 at 2.95 and 3 at 3.46 Å), 4 Cu (1 at 2.99 and 3 at 3.43 Å) and 6 Ir (3 at 3.58 and 3 at 3.71 Å)", "Ni": "3 Ir at 2.45 Å, 3 Cu at 2.51 Å and 4 Ba (1 at 2.95 and 3 at 3.46 Å)", "Ir": "3 Ni at 2.45 Å, 3 Cu at 2.47 Å and 6 Ba (3 at 3.58 and 3 at 3.71 Å)", "Cu": "3 Ir at 2.47 Å, 3 Ni at 2.51 Å and 4 Ba (1 at 2.99 and 3 at 3.43 Å)"}, "lowest_mixture_of_other_formulas": [{"formula": "Ba2Ni2Ir", "space_group": "R-3m", "share_of_atoms": 0.417, "formation_energy_eV_per_atom": -0.168, "structure_is_from": "Alexandria"}, {"formula": "BaIr2", "space_group": "P4_332", "share_of_atoms": 0.25, "formation_energy_eV_per_atom": -0.362, "structure_is_by_analogy": true}, {"formula": "Cu", "share_of_atoms": 0.25}, {"formula": "Ni", "share_of_atoms": 0.083}], "energy_above_that_mixture_meV_per_atom": 38}, "notes_on_the_results": {"notes": ["No lower state came from starting with parallel or opposed spins."]}, "run_times": {"relaxation_and_ground_state": ["The learned potential PET-OMat, first guess at the structure, which DFT may not use (4 atoms): 9 s on 4 vCPUs (AMD EPYC).", "r²SCAN single point, 7 runs: from 8 s (4 atoms, 128 k-points, spin-polarised) to 23 s (8 atoms, 392 k-points, spin-polarised, light settings) on 4 vCPUs (AMD EPYC), summing to 86 s.", "r²SCAN single point, 2 runs (8 atoms, spin-polarised, light settings): 13 s (250 k-points) and 21 s (392 k-points) on 16 vCPUs (AMD EPYC).", "r²SCAN relaxation (4 atoms, 500 k-points, 5 steps): 12 s on 4 vCPUs (AMD EPYC).", "r²SCAN relaxation (4 atoms, 2,560 k-points, 5 steps): 21 s on 16 vCPUs (AMD EPYC).", "r²SCAN single point with band energies (4 atoms, 675 k-points, bands at 264 k-points): 25 s on 4 vCPUs (AMD EPYC).", "r²SCAN single point with density of states (4 atoms, 1,960 k-points): 40 s on 4 vCPUs (AMD EPYC).", "r²SCAN+SOC single point with density of states (4 atoms, 1,960 k-points): 34 s on 16 vCPUs (AMD EPYC).", "Together these used 35 vCPU-minutes."]}}